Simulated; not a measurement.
{"formula": "ZrTi4Co", "space_group": "C2/m", "property": "altermagnetism and spin splitting", "method": {"name": "r²SCAN", "program": "dft", "known_error": "Its classing of a given order agreed with a second analysis for all 137 antiferromagnets in our tests, so it is as sure as the calculated order and structure."}, "notes": ["The remaining notes are on the crystal's structure and ground state.", "r²SCAN puts the magnetic metals Cr, Fe and Co too low in energy beside many of their compounds, so one that has been made can seem unstable, most of all where that element is among its competing phases.", "r²SCAN can give a metal moments that are too large, or that the real one lacks, and can choose the wrong order."], "structure": {"cell": {"a": 9.685, "b": 4.459, "c": 5.519, "beta": 121.4}, "sites": [["Zr", "2a", 0, 0, 0], ["Ti", "4i", 0.2895, 0, 0.6526], ["Ti", "4i", 0.3506, 0, 0.1968], ["Co", "2c", 0, 0, 0.5]], "relaxed_in": "r²SCAN", "starting_structure": "a calculated one from the Alexandria database"}, "values": {"is_altermagnet": false, "largest_spin_moment_within_a_sphere_μB": 1.35}, "ground_state": {"method": "r²SCAN", "program": "dft", "energy_above_hull_meV_per_atom": 77, "magnetic_order": "antiferromagnetic"}, "notes_on_the_results": {"notes": ["In the calculated order, spins are parallel out to 4.46 Å, and opposed in all of the Co–Co pairs at 5.33 Å and in all at 5.52 Å. The real crystal's pattern can be another.", "It isn't an altermagnet, since a translation takes one spin's atoms to the other's, which makes the two spins' bands the same at every k-point. None of the orders that were searched is one."]}}